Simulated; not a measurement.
{"formula": "MgHfNi2", "space_group": "P4/mmm", "property": "electric field gradients and quadrupole couplings", "method": {"name": "r²SCAN", "program": "our DFT code", "known_error": "In our tests on 74 crystals, 83 quadrupole couplings of various elements lay typically 10% from the measured ones, and within 25% four times in five, though small ones can be far off."}, "notes": ["The gradients are for atoms at rest. Vzz is the tensor's principal value of largest size. A coupling is the size of eQVzz/h, for the isotope's tabulated quadrupole moment Q (Stone, IAEA, INDC(NDS)-0833, 2021).", "Spin–orbit coupling is left out, which can move the gradients at and beside Hf. In our tests it moved some heavy elements' by next to nothing, and Bi's in Bi₂Se₃ by over half.", "The gradient at Ni is less sure than the known error says. In our repeats of gradients over 0.3 × 10²¹ V/m² that passed our other checks, our DFT code's and VASP's sizes differed by over a quarter at 17 of 48 sites of Ni and 12 of 44 of Ir, against 4% of all others."], "caution": "Some of these results are doubtful; see the notes after them.", "structure": {"cell": {"a": 3.128, "c": 6.214}, "sites": [["Mg", "1a", 0, 0, 0], ["Hf", "1b", 0, 0, 0.5], ["Ni", "2h", 0.5, 0.5, 0.2657]], "relaxed_in": "r²SCAN", "starting_structure": "a calculated one from the Alexandria database"}, "values": {"sites": {"Mg": {"Vzz_1e21_V_per_m2": -0.65, "asymmetry": 0.0, "Vzz_axis": "along c", "isotope": "25Mg", "quadrupole_coupling_size_MHz": 3.13, "highest_NQR_line_MHz": 0.939}, "Hf": {"Vzz_1e21_V_per_m2": 3.51, "asymmetry": 0.0, "isotope": "177Hf", "quadrupole_coupling_size_MHz": 286, "highest_NQR_line_MHz": 61.3}, "Ni": {"Vzz_1e21_V_per_m2": -1.6, "asymmetry": 0.0, "isotope": "61Ni", "quadrupole_coupling_size_MHz": 6.25, "highest_NQR_line_MHz": 3.12}}}, "ground_state": {"method": "r²SCAN", "program": "our DFT code", "energy_above_hull_meV_per_atom": 68, "magnetic_order": "none"}, "notes_on_the_results": {"notes": ["At Hf and Ni, a coarser mesh of k-points may change the gradient by up to a quarter, or by 0.04 × 10²¹ V/m² where it is small.", "The remaining notes are on the crystal's structure and ground state.", "Another structure of this formula, one built by analogy with a form of HfNi₂Zn, in space group Fm-3m, lies 17 meV per atom below the crystal."]}, "run_times": {"this_property": ["Our DFT code, r²SCAN single point with electric field gradients (4 atoms, 16,250 k-points): 18 s on 16 vCPUs (AMD EPYC).", "Our DFT code, r²SCAN single point with electric field gradients (4 atoms, 6,084 k-points): 42 s on 4 vCPUs (Intel Xeon).", "Together these used 7.6 vCPU-minutes."]}}